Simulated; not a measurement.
{"formula": "SrAs", "space_group": "Immm", "property": "electric field gradients and quadrupole couplings", "method": {"name": "r²SCAN+rVV10", "program": "dft", "known_error": "In our tests on 74 crystals, 83 quadrupole couplings of various elements lay typically 10% from the measured ones, and within 25% four times in five, though small ones can be far off."}, "notes": ["The gradients are for atoms at rest. Vzz is the tensor's principal value of largest size. A coupling is the size of eQVzz/h, for the isotope's tabulated quadrupole moment Q (Stone, IAEA, INDC(NDS)-0833, 2021)."], "caution": "The crystal's structure or ground state is in some doubt; see the notes after the results.", "values": {"sites": {"Sr": {"Vzz_1e21_V_per_m2": -3.88, "asymmetry": 0.05, "isotope": "87Sr", "quadrupole_coupling_size_MHz": 28.6, "highest_NQR_line_MHz": 4.76}, "As": {"Vzz_1e21_V_per_m2": 31.1, "asymmetry": 0.06, "Vzz_axis": "along b (towards a neighbouring As)", "isotope": "75As", "quadrupole_coupling_size_MHz": 234, "highest_NQR_line_MHz": 117}}}, "structure": {"cell": {"a": 4.624, "b": 6.774, "c": 8.25}, "sites": [["Sr", "4i", 0, 0, 0.2771], ["As", "4g", 0, 0.3164, 0]], "relaxed_in": "r²SCAN+rVV10", "starting_structure": "a calculated one from the Alexandria database"}, "ground_state": {"method": "r²SCAN+rVV10", "program": "dft", "energy_above_hull_meV_per_atom": 92, "magnetic_order": "none"}, "notes_on_the_results": {"notes": ["By Löwdin's projections, As's p orbital along the axis of Vzz holds 0.94 electrons, and the two across it 1.46 each on average. These counts move charge from anions to cations, so they compare only between sites with like neighbours, and to about 0.03 electron. In our tests such counts followed large changes of a gradient, but not always those of about 10%.", "The remaining notes are on the crystal's structure and ground state.", "The crystal lies 92 meV per atom above another structure of this formula, one from the Materials Project in space group P-62m.", "In r²SCAN+rVV10, a gap as narrow as this crystal's is often half the real one, or less."]}, "run_times": {"this_property": ["r²SCAN+rVV10 single point with electric field gradients, 2 runs (4 atoms): 14 s (3,200 k-points) and 29 s (7,776 k-points) on 16 vCPUs (Intel Xeon).", "r²SCAN+rVV10 single point (4 atoms, 1,728 k-points): 10 s on 16 vCPUs (Intel Xeon).", "Together these used 14 vCPU-minutes."]}}